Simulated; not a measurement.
{"series": "On ZnF₂(110), AlCl(CH₃)₂ hands one CH₃ after another to one Zn atom", "what_changes": "the number that the atom has already", "about": "These values are gathered from the members' own records, and the series may have further members that aren't given here. A pair of members is compared in the methods that have both. The methods disagree on it if two put it in opposite orders, each by more than any stated margin, and it's otherwise too close to tell if one is within that margin. Signs are counted likewise. A percentage is null where the mean size is within the margin. Agreement between methods doesn't show that they're right.", "quantities": [{"quantity": "the barrier from the lowest earlier minimum on the surface to the saddle, in eV", "methods_and_checks": ["A model of a step in thermal atomic layer etching. Materials and reagents are varied systematically, so this pair needn't be a known or workable etch. A star marks what is bound to the surface. Each gas is the one written molecule, though some would condense or form dimers, as those of Al and Ga do strongly. Plane-wave PAW DFT on slabs in the DFT code, with no zero-point terms. A learned potential proposed the structures, r²SCAN+rVV10 converged them, and any other method is a single point on those. This sort missed our check against the temperatures at which chlorosilanes begin to exchange Cl for F on fluoride powders, which tests only an order. Over 14 cases, the path's highest point over the free reagent in r²SCAN+rVV10 put 16 of 22 like pairs (73%) in the measured order, where the mark was 75% and chance gives 50%. No other reagent or sort of surface was tested. Si(CH₃)₄, which doesn't react, lay above SiCl₄ on 5 of the 5 fluorides that have both values, where the mark was 5 of 6. No single step's measured barrier was found. RPBE has no dispersion term, so can put a state that dispersion binds, as it does a large adsorbed molecule, far too high. The methods' agreement is therefore also counted without it. A search with twice the effort and another seed led DFT to a highest saddle or a product over 0.1 eV lower in 8 of 28 repeated cases (by up to 1.19 eV), and to another sort of outcome in 3. On bare oxides alone, it found a lower one in 4 of 7. "], "members": [{"member": "0", "note": "F* + AlCl(CH₃)₂ → CH₃* + AlFCl(CH₃). Al goes to a bridging F that isn't bonded to that Zn atom. The Al–F bond is already made at the path's start, and its forming may have a barrier. In r²SCAN+rVV10 this path's own products lie 2.5 eV above the saddle.", "r²SCAN+rVV10": 0.04, "HSE06-D3(BJ)": 0.05, "rev-vdW-DF2": 0.02, "RPBE": 0.07, "ωB97M-V": 0.05}, {"member": "1", "note": "F* + AlCl(CH₃)₂ → CH₃* + AlFCl(CH₃). Al goes to a bridging F that isn't bonded to that Zn atom. The Al–F bond is already made at the path's start, and its forming may have a barrier. In r²SCAN+rVV10 this path's own products lie 0.8 eV above the saddle. No path was converged up to one of its minima, so a higher saddle may lie there. In r²SCAN+rVV10 another proposed path, which wasn't followed, has a saddle 0.7 eV lower. Once the gas had left, the ligand moved to another atom. Its own record lists a doubt. It counts from the gas bound at another site.", "r²SCAN+rVV10": 1.46, "HSE06-D3(BJ)": 1.55, "rev-vdW-DF2": 1.42, "RPBE": 1.65, "ωB97M-V": 1.44}], "agreement": {"margin": 0.03, "all methods but RPBE": {"on_each_member's_sign": {"agree": 1, "disagree": 0, "too_close_to_tell": 1}, "on_each_pair's_order": {"agree": 1, "disagree": 0}}, "all methods": {"on_each_member's_sign": {"agree": 1, "disagree": 0, "too_close_to_tell": 1}, "on_each_pair's_order": {"agree": 1, "disagree": 0}}, "HSE06-D3(BJ) against r²SCAN+rVV10": {"on_each_member's_sign": {"agree": 2, "disagree": 0}, "on_each_pair's_order": {"agree": 1, "disagree": 0}, "mean_difference": 0.05, "mean_absolute_difference_as_percent_of_the_mean_size": 6.7, "mean_absolute_difference_in_changes_between_members_as_percent_of_their_mean_size": 5.6}, "rev-vdW-DF2 against r²SCAN+rVV10": {"on_each_member's_sign": {"agree": 1, "disagree": 0, "too_close_to_tell": 1}, "on_each_pair's_order": {"agree": 1, "disagree": 0}, "mean_difference": -0.03, "mean_absolute_difference_as_percent_of_the_mean_size": 4.0, "mean_absolute_difference_in_changes_between_members_as_percent_of_their_mean_size": 1.4}, "ωB97M-V against r²SCAN+rVV10": {"on_each_member's_sign": {"agree": 2, "disagree": 0}, "on_each_pair's_order": {"agree": 1, "disagree": 0}, "mean_difference": -0.005, "mean_absolute_difference_as_percent_of_the_mean_size": 2.0, "mean_absolute_difference_in_changes_between_members_as_percent_of_their_mean_size": 2.1}, "RPBE against r²SCAN+rVV10": {"on_each_member's_sign": {"agree": 2, "disagree": 0}, "on_each_pair's_order": {"agree": 1, "disagree": 0}, "mean_difference": 0.11, "mean_absolute_difference_as_percent_of_the_mean_size": 14.7, "mean_absolute_difference_in_changes_between_members_as_percent_of_their_mean_size": 11.3}}}, {"quantity": "the saddle's energy from the gas, in eV", "methods_and_checks": ["A model of a step in thermal atomic layer etching. Materials and reagents are varied systematically, so this pair needn't be a known or workable etch. A star marks what is bound to the surface. Each gas is the one written molecule, though some would condense or form dimers, as those of Al and Ga do strongly. Plane-wave PAW DFT on slabs in the DFT code, with no zero-point terms. A learned potential proposed the structures, r²SCAN+rVV10 converged them, and any other method is a single point on those. This sort missed our check against the temperatures at which chlorosilanes begin to exchange Cl for F on fluoride powders, which tests only an order. Over 14 cases, the path's highest point over the free reagent in r²SCAN+rVV10 put 16 of 22 like pairs (73%) in the measured order, where the mark was 75% and chance gives 50%. No other reagent or sort of surface was tested. Si(CH₃)₄, which doesn't react, lay above SiCl₄ on 5 of the 5 fluorides that have both values, where the mark was 5 of 6. No single step's measured barrier was found. RPBE has no dispersion term, so can put a state that dispersion binds, as it does a large adsorbed molecule, far too high. The methods' agreement is therefore also counted without it. A search with twice the effort and another seed led DFT to a highest saddle or a product over 0.1 eV lower in 8 of 28 repeated cases (by up to 1.19 eV), and to another sort of outcome in 3. On bare oxides alone, it found a lower one in 4 of 7. "], "members": [{"member": "0", "note": "F* + AlCl(CH₃)₂ → CH₃* + AlFCl(CH₃). Al goes to a bridging F that isn't bonded to that Zn atom. The Al–F bond is already made at the path's start, and its forming may have a barrier. In r²SCAN+rVV10 this path's own products lie 2.5 eV above the saddle.", "r²SCAN+rVV10": -2.2, "HSE06-D3(BJ)": -1.94, "rev-vdW-DF2": -1.76, "RPBE": -0.32, "ωB97M-V": -2.08}, {"member": "1", "note": "F* + AlCl(CH₃)₂ → CH₃* + AlFCl(CH₃). Al goes to a bridging F that isn't bonded to that Zn atom. The Al–F bond is already made at the path's start, and its forming may have a barrier. In r²SCAN+rVV10 this path's own products lie 0.8 eV above the saddle. No path was converged up to one of its minima, so a higher saddle may lie there. In r²SCAN+rVV10 another proposed path, which wasn't followed, has a saddle 0.7 eV lower. Once the gas had left, the ligand moved to another atom. Its own record lists a doubt.", "r²SCAN+rVV10": -0.76, "HSE06-D3(BJ)": -0.6, "rev-vdW-DF2": -0.48, "RPBE": 0.7, "ωB97M-V": -0.7}], "agreement": {"margin": 0.03, "all methods but RPBE": {"on_each_member's_sign": {"agree": 2, "disagree": 0}, "on_each_pair's_order": {"agree": 1, "disagree": 0}}, "all methods": {"on_each_member's_sign": {"agree": 1, "disagree": 1}, "on_each_pair's_order": {"agree": 1, "disagree": 0}}, "HSE06-D3(BJ) against r²SCAN+rVV10": {"on_each_member's_sign": {"agree": 2, "disagree": 0}, "on_each_pair's_order": {"agree": 1, "disagree": 0}, "mean_difference": 0.21, "mean_absolute_difference_as_percent_of_the_mean_size": 14.2, "mean_absolute_difference_in_changes_between_members_as_percent_of_their_mean_size": 6.9}, "rev-vdW-DF2 against r²SCAN+rVV10": {"on_each_member's_sign": {"agree": 2, "disagree": 0}, "on_each_pair's_order": {"agree": 1, "disagree": 0}, "mean_difference": 0.36, "mean_absolute_difference_as_percent_of_the_mean_size": 24.3, "mean_absolute_difference_in_changes_between_members_as_percent_of_their_mean_size": 11.1}, "ωB97M-V against r²SCAN+rVV10": {"on_each_member's_sign": {"agree": 2, "disagree": 0}, "on_each_pair's_order": {"agree": 1, "disagree": 0}, "mean_difference": 0.09, "mean_absolute_difference_as_percent_of_the_mean_size": 6.1, "mean_absolute_difference_in_changes_between_members_as_percent_of_their_mean_size": 4.2}, "RPBE against r²SCAN+rVV10": {"on_each_member's_sign": {"agree": 1, "disagree": 1}, "on_each_pair's_order": {"agree": 1, "disagree": 0}, "mean_difference": 1.67, "mean_absolute_difference_as_percent_of_the_mean_size": 112.8, "mean_absolute_difference_in_changes_between_members_as_percent_of_their_mean_size": 29.2}}}, {"quantity": "the adsorption energy, in eV", "methods_and_checks": ["A model of a step in thermal atomic layer etching. Materials and reagents are varied systematically, so this pair needn't be a known or workable etch. A star marks what is bound to the surface. Each gas is the one written molecule, though some would condense or form dimers, as those of Al and Ga do strongly. Plane-wave PAW DFT on slabs in the DFT code, with no zero-point terms. A learned potential proposed the structures, r²SCAN+rVV10 converged them, and any other method is a single point on those. This sort missed our check against the temperatures at which chlorosilanes begin to exchange Cl for F on fluoride powders, which tests only an order. Over 14 cases, the path's highest point over the free reagent in r²SCAN+rVV10 put 16 of 22 like pairs (73%) in the measured order, where the mark was 75% and chance gives 50%. No other reagent or sort of surface was tested. Si(CH₃)₄, which doesn't react, lay above SiCl₄ on 5 of the 5 fluorides that have both values, where the mark was 5 of 6. No single step's measured barrier was found. RPBE has no dispersion term, so can put a state that dispersion binds, as it does a large adsorbed molecule, far too high. The methods' agreement is therefore also counted without it. A search with twice the effort and another seed led DFT to a highest saddle or a product over 0.1 eV lower in 8 of 28 repeated cases (by up to 1.19 eV), and to another sort of outcome in 3. On bare oxides alone, it found a lower one in 4 of 7. "], "members": [{"member": "0", "note": "F* + AlCl(CH₃)₂ → CH₃* + AlFCl(CH₃). The gas is bound as an adduct, by its Al to the surface's F.", "r²SCAN+rVV10": -2.24, "HSE06-D3(BJ)": -2.0, "rev-vdW-DF2": -1.77, "RPBE": -0.4, "ωB97M-V": -2.13}, {"member": "1", "note": "F* + AlCl(CH₃)₂ → CH₃* + AlFCl(CH₃). The gas is bound as an adduct, by its Al to the surface's F. Once the gas had left, the ligand moved to another atom. Its own record lists a doubt.", "r²SCAN+rVV10": -2.22, "HSE06-D3(BJ)": -2.15, "rev-vdW-DF2": -1.9, "RPBE": -0.95, "ωB97M-V": -2.14}], "agreement": {"margin": 0.03, "all methods but RPBE": {"on_each_member's_sign": {"agree": 2, "disagree": 0}, "on_each_pair's_order": {"agree": 0, "disagree": 0, "too_close_to_tell": 1}}, "all methods": {"on_each_member's_sign": {"agree": 2, "disagree": 0}, "on_each_pair's_order": {"agree": 0, "disagree": 0, "too_close_to_tell": 1}}, "HSE06-D3(BJ) against r²SCAN+rVV10": {"on_each_member's_sign": {"agree": 2, "disagree": 0}, "on_each_pair's_order": {"agree": 0, "disagree": 0, "too_close_to_tell": 1}, "mean_difference": 0.155, "mean_absolute_difference_as_percent_of_the_mean_size": 7.0, "mean_absolute_difference_in_changes_between_members_as_percent_of_their_mean_size": null}, "rev-vdW-DF2 against r²SCAN+rVV10": {"on_each_member's_sign": {"agree": 2, "disagree": 0}, "on_each_pair's_order": {"agree": 0, "disagree": 0, "too_close_to_tell": 1}, "mean_difference": 0.395, "mean_absolute_difference_as_percent_of_the_mean_size": 17.7, "mean_absolute_difference_in_changes_between_members_as_percent_of_their_mean_size": null}, "ωB97M-V against r²SCAN+rVV10": {"on_each_member's_sign": {"agree": 2, "disagree": 0}, "on_each_pair's_order": {"agree": 0, "disagree": 0, "too_close_to_tell": 1}, "mean_difference": 0.095, "mean_absolute_difference_as_percent_of_the_mean_size": 4.3, "mean_absolute_difference_in_changes_between_members_as_percent_of_their_mean_size": null}, "RPBE against r²SCAN+rVV10": {"on_each_member's_sign": {"agree": 2, "disagree": 0}, "on_each_pair's_order": {"agree": 0, "disagree": 0, "too_close_to_tell": 1}, "mean_difference": 1.56, "mean_absolute_difference_as_percent_of_the_mean_size": 69.7, "mean_absolute_difference_in_changes_between_members_as_percent_of_their_mean_size": null}}}, {"quantity": "the reaction energy, in eV", "methods_and_checks": ["A model of a step in thermal atomic layer etching. Materials and reagents are varied systematically, so this pair needn't be a known or workable etch. A star marks what is bound to the surface. Each gas is the one written molecule, though some would condense or form dimers, as those of Al and Ga do strongly. Plane-wave PAW DFT on slabs in the DFT code, with no zero-point terms. A learned potential proposed the structures, r²SCAN+rVV10 converged them, and any other method is a single point on those. This sort missed our check against the temperatures at which chlorosilanes begin to exchange Cl for F on fluoride powders, which tests only an order. Over 14 cases, the path's highest point over the free reagent in r²SCAN+rVV10 put 16 of 22 like pairs (73%) in the measured order, where the mark was 75% and chance gives 50%. No other reagent or sort of surface was tested. Si(CH₃)₄, which doesn't react, lay above SiCl₄ on 5 of the 5 fluorides that have both values, where the mark was 5 of 6. No single step's measured barrier was found. RPBE has no dispersion term, so can put a state that dispersion binds, as it does a large adsorbed molecule, far too high. The methods' agreement is therefore also counted without it. A search with twice the effort and another seed led DFT to a highest saddle or a product over 0.1 eV lower in 8 of 28 repeated cases (by up to 1.19 eV), and to another sort of outcome in 3. On bare oxides alone, it found a lower one in 4 of 7. "], "members": [{"member": "0", "note": "F* + AlCl(CH₃)₂ → CH₃* + AlFCl(CH₃). The surface after is in the lowest form that was found with the ligand on that atom, and not the path's own. In that form the metal atom has moved by 1.6 Å, and the value includes that.", "r²SCAN+rVV10": 0.18, "rev-vdW-DF2": -0.2, "RPBE": -0.49, "HSE06-D3(BJ)": 0.05, "ωB97M-V": 0.16}, {"member": "1", "note": "F* + AlCl(CH₃)₂ → CH₃* + AlFCl(CH₃). The surface after is in the lowest form that was found with the ligand on that atom, and not the path's own. In that form, a ligand is mainly bonded to a neighbouring Zn atom. Its own record lists a doubt.", "r²SCAN+rVV10": -0.23, "rev-vdW-DF2": -0.37, "RPBE": -0.24, "HSE06-D3(BJ)": -0.22, "ωB97M-V": -0.18}], "agreement": {"margin": 0.03, "all methods but RPBE": {"on_each_member's_sign": {"agree": 1, "disagree": 1}, "on_each_pair's_order": {"agree": 1, "disagree": 0}}, "all methods": {"on_each_member's_sign": {"agree": 1, "disagree": 1}, "on_each_pair's_order": {"agree": 0, "disagree": 1}}, "rev-vdW-DF2 against r²SCAN+rVV10": {"on_each_member's_sign": {"agree": 1, "disagree": 1}, "on_each_pair's_order": {"agree": 1, "disagree": 0}, "mean_difference": -0.26, "mean_absolute_difference_as_percent_of_the_mean_size": 126.8, "mean_absolute_difference_in_changes_between_members_as_percent_of_their_mean_size": 58.5}, "HSE06-D3(BJ) against r²SCAN+rVV10": {"on_each_member's_sign": {"agree": 2, "disagree": 0}, "on_each_pair's_order": {"agree": 1, "disagree": 0}, "mean_difference": -0.06, "mean_absolute_difference_as_percent_of_the_mean_size": 34.1, "mean_absolute_difference_in_changes_between_members_as_percent_of_their_mean_size": 34.1}, "ωB97M-V against r²SCAN+rVV10": {"on_each_member's_sign": {"agree": 2, "disagree": 0}, "on_each_pair's_order": {"agree": 1, "disagree": 0}, "mean_difference": 0.015, "mean_absolute_difference_as_percent_of_the_mean_size": 17.1, "mean_absolute_difference_in_changes_between_members_as_percent_of_their_mean_size": 17.1}, "RPBE against r²SCAN+rVV10": {"on_each_member's_sign": {"agree": 1, "disagree": 1}, "on_each_pair's_order": {"agree": 0, "disagree": 1}, "mean_difference": -0.34, "mean_absolute_difference_as_percent_of_the_mean_size": 165.9, "mean_absolute_difference_in_changes_between_members_as_percent_of_their_mean_size": 161.0}}}]}